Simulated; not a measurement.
{"formula": "PtSi3P2", "space_group": "P1", "property": "Pockels effect", "method": {"name": "r²SCAN perturbation theory for χ⁽²⁾, the Raman tensors, the Born charges and the vibrations at Γ, in a clamped cell at 0 K and at low optical frequency", "program": "The DFT code, with our own scripts for combining those by Veithen, Gonze and Ghosez's formula", "known_error": "In our tests on three crystals whose gaps in r²SCAN are under 1.5 eV, CdSe's r was 0.9 times the measured one, GaAs's 1.4 times, and CuCl's had the wrong sign."}, "notes": ["r is in Voigt's notation, with x along a and y in the plane of a and b. Symmetry gives the entries that aren't listed, and all change sign in the inverted crystal.", "Each largest value is over all polarisations of the light and directions of the field. The field's sense, which isn't given, is the one that makes r positive, and its parts' signs follow that.", "A field E changes the refractive index n by −n³rE/2.", "The electrons' and the ions' parts are given for the six largest entries only.", "The values leave out spin–orbit coupling."], "structure": {"cell": {"a": 4.868, "b": 5.502, "c": 8.104, "alpha": 91.51, "beta": 93.48, "gamma": 108.03}, "sites": [["Pt", "1a", 0, 0, 0], ["Pt", "1a", 0.1471, 0.283, 0.442], ["Si", "1a", 0.2045, 0.7375, 0.8379], ["Si", "1a", 0.3245, 0.0389, 0.2457], ["Si", "1a", 0.5012, 0.3092, 0.6743], ["Si", "1a", 0.7083, 0.6155, 0.1107], ["Si", "1a", 0.8134, 0.2471, 0.1961], ["Si", "1a", 0.8156, 0.8932, 0.5152], ["P", "1a", 0.339, 0.403, 0.9203], ["P", "1a", 0.4431, 0.682, 0.3273], ["P", "1a", 0.6423, 0.9778, 0.7593], ["P", "1a", 0.9427, 0.5554, 0.6046]], "relaxed_in": "r²SCAN", "starting_structure": "a calculated one from the Materials Project"}, "values": {"largest_r_pm_per_V": 2.26, "largest_n3r_pm_per_V": 137, "largest_n3r_over_the_permittivity_along_the_field_pm_per_V": 7.94, "of_the_largest_r": {"light_polarised": "at θ = 72° from z and φ = −135° from x", "field": "at θ = 74° from z and φ = −136° from x", "electrons_part_pm_per_V": 2.18, "ions_part_pm_per_V": 0.07, "clamped_permittivity_along_the_field": 17.3, "vibrations_that_give_most": [{"frequency_cm-1": 229, "part_pm_per_V": -0.2, "kinetic_energy": "62% on Si, 23% on Pt and 15% on P"}, {"frequency_cm-1": 454, "part_pm_per_V": 0.07, "kinetic_energy": "83% on Si and 17% on P"}]}, "r_pm_per_V": {"r12": 1.37, "r61": 1.14, "r21": 0.77, "r41": -0.55, "r52": -0.53, "r62": 0.51, "r63": -0.49, "r23": -0.28, "r32": 0.25, "r11": -0.25, "r42": -0.24, "r22": 0.18, "r13": -0.18, "r51": -0.12, "r31": 0.07, "r53": -0.05, "r43": 0.04, "r33": 0.03}, "electrons_parts_pm_per_V": {"r12": 1.26, "r61": 1.14, "r21": 0.61, "r41": -0.49, "r52": -0.53, "r62": 0.6}, "ions_parts_pm_per_V": {"r12": 0.11, "r61": 0.0, "r21": 0.17, "r41": -0.06, "r52": 0.01, "r62": -0.08}, "refractive_indices_for_light_polarised": {"at θ = 76° from z and φ = −155° from x": 3.907, "at θ = 14° from z and φ = 27° from x": 4.091, "at θ = 90° from z and φ = −64° from x": 4.125}}, "ground_state": {"method": "r²SCAN", "program": "dft", "energy_above_hull_meV_per_atom": 0, "magnetic_order": "none"}, "notes_on_the_results": {"notes": ["The electrons' response keeps r²SCAN's own gap, which is about 0.9 eV on its k-mesh, though a mesh can miss the band edges. The cell is clamped, as above its acoustic resonances, so the part that a piezoelectric strain adds is left out.", "The product n³r is largest for about the same light and field as r.", "The ratio of n³r to the clamped permittivity along the field is largest for about the same light and field as r.", "The remaining notes are on the crystal's structure and ground state.", "At its size, the gap in r²SCAN is typically 20 to 40% too narrow, by our tests, and can be under half the real one."]}, "run_times": {"this_property": ["r²SCAN DFPT Raman tensors and χ⁽²⁾ with their ground state (12 atoms, 60 k-points, 540-point k-mesh for the density and further k-points of its own for the field's response): 17 min on 16 vCPUs (AMD EPYC).", "r²SCAN DFPT Γ-point phonons, permittivity and Born charges with their ground state (12 atoms, 120 k-points, further k-points of its own for the field's response): 2.0 min on 16 vCPUs (AMD EPYC).", "Together these used 5.0 vCPU-hours."]}}